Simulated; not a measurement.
{"formula": "Sr2CaZn2", "space_group": "P4/mbm", "property": "electric field gradients and quadrupole couplings", "method": {"name": "r²SCAN", "program": "dft", "known_error": "In our tests on 74 crystals, 83 quadrupole couplings of various elements lay typically 10% from the measured ones, and within 25% four times in five, though small ones can be far off."}, "notes": ["The gradients are for atoms at rest. Vzz is the tensor's principal value of largest size. A coupling is the size of eQVzz/h, for the isotope's tabulated quadrupole moment Q (Stone, IAEA, INDC(NDS)-0833, 2021)."], "caution": "Some of these results are doubtful; see the notes after them.", "structure": {"cell": {"a": 8.282, "c": 4.854}, "sites": [["Sr", "4g", 0.1739, 0.6739, 0], ["Ca", "2b", 0, 0, 0.5], ["Zn", "4h", 0.3883, 0.8883, 0.5]], "relaxed_in": "r²SCAN", "starting_structure": "a calculated one from the Alexandria database"}, "values": {"sites": {"Sr": {"Vzz_1e21_V_per_m2": 3.0, "asymmetry": 0.06, "isotope": "87Sr", "quadrupole_coupling_size_MHz": 22.1, "highest_NQR_line_MHz": 3.68}, "Ca": {"Vzz_1e21_V_per_m2": 0.92, "asymmetry": 0.0, "isotope": "43Ca", "quadrupole_coupling_size_MHz": 0.912, "highest_NQR_line_MHz": 0.195}, "Zn": {"Vzz_1e21_V_per_m2": -1.23, "asymmetry": 0.05, "Vzz_axis": "at right angles to c (towards a neighbouring Zn)", "isotope": "67Zn", "quadrupole_coupling_size_MHz": 3.64, "highest_NQR_line_MHz": 1.09}}}, "ground_state": {"method": "r²SCAN", "program": "dft", "energy_above_hull_meV_per_atom": 44, "magnetic_order": "none"}, "notes_on_the_results": {"notes": ["Among the atoms of Zn, Vzz lies along 2 different directions.", "At Sr and Ca, a coarser mesh of k-points may change the gradient by up to a quarter, or by 0.04 × 10²¹ V/m² where it is small."]}, "run_times": {"this_property": ["r²SCAN single point with electric field gradients, 2 runs (10 atoms): 8 s (576 k-points) and 11 s (1,176 k-points) on 16 vCPUs (AMD EPYC)."]}}